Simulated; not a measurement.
{"molecule": "SiF(NHMe)", "what": "The cross section and rate for the ionisation of fluoro(methylamido)silicon by electrons, with its polarisability, in the gas", "formula": "CH4FNSi", "ligands": {"NHMe": "methylamido"}, "about": "Each species is calculated as one molecule in vacuum, in its lowest form found. Molecules are chosen to fill series, and some have never been made.", "series": ["The ions of Si(NHMe)X, in the gas", "The ions of SiFX, in the gas", "The ions of SiFₙ(NHMe), in the gas"], "method": {"structure": "The lowest form found of the neutral, a singlet, from starts that the learned potential OrbMol-v2 proposed. It was relaxed in ωB97X-D3(BJ), in PySCF.", "cross_section": "The binary-encounter-Bethe (BEB) model of Kim and Rudd (Phys. Rev. A 50, 3954), a formula with no fitted constant, on the binding and kinetic energies of Hartree–Fock orbitals from PySCF 2.15.1. Those are in def2-TZVP. The level with the largest share (95%) of the orbital that ωB97X-D3(BJ)'s ion lacks is moved to ωB97M-V's vertical ionisation energy, as is any that lies above that, and the others keep Hartree–Fock's energies, which are often too deep. The rates depend strongly on those levels, so they're rougher than the peak. It's the total over all the ions that a collision gives, but leaves out excitation followed by autoionisation. Orbitals of like energies are listed together. Atoms beyond Ne have that basis uncontracted, and SBKJC core potentials, after Huo and Kim (Chem. Phys. Lett. 319, 576). Ionisation from those cores is left out.", "on_G₀W₀'s_levels": "The same sum, on ωB97X-D3(BJ)'s orbitals in that basis, with their binding energies from PySCF's G₀W₀ (density-fitted, by analytic continuation), and with no level moved. Each estimates a band of the photoelectron spectrum, without spin–orbit coupling, though beyond about 20 eV a real band often breaks up into satellites. Levels that DFT puts deeper than 40 eV only keep DFT's energies, and are marked so. A level's make-up is Löwdin's, in the free atoms' orbitals.", "dipole_and_polarisability": "ωB97M-V without its VV10 term, in PySCF, with all electrons in x2c-TZVPPall and diffuse functions. The polarisability is the electronic part alone, from the dipole in small static fields."}, "checks_against_measurements": ["On 13 measured peak cross sections of main-group molecules (etchants, CO2 and halides of Si, Ga, Ge and Sn), BEB on Hartree–Fock's levels is off by a mean of 1.54 Å² (20.6%), and it misses the limits that were set beforehand (20% in values, 50% in their differences, and 85% of those with the right sign). Its mean signed error is -9.8%, and its largest is 3.71 Å². Its differences between related molecules are 38% off, and 10 of the 11 that are clearly not zero have the right sign. On those 13, BEB on G₀W₀'s levels is off by 22.7%, and misses the limits too. On 7 more (alcohols, oxides of nitrogen and C2H2), which are too few to judge, the two are off by 12.5% and 20.6%, or 16.1% and 19.5% with a rough value for SiMe4.", "The rates, and the cross sections away from the peak, aren't checked.", "On 240 measured photoelectron bands up to 20 eV, of 50 small closed-shell molecules with no metal (matched in order), G₀W₀ is off by a mean of 0.24 eV (1.6%) and at most 1.0 eV, which passes the limit of 3% that was set beforehand. On 58 measured first bands of closed shells, many with heavy atoms, G₀W₀ is off by a mean of 0.15 eV (1.3%) and at most 0.5 eV, which passes the limit of 3% that was set beforehand. Radicals' aren't checked.", "On 16 measured polarisabilities (of hydrides, halides, three metallocenes and OsO4), ωB97M-V is off by a mean of 0.31 Å³ (3.6%), which passes the limit of 6% that was set beforehand, as do its trends. It had no case like this one, so this counts as unchecked."], "vertical_ionisation_energy_eV": {"ωB97M-V": 9.54, "PBE0-D3(BJ)": 9.36, "r²SCAN-D4": 9.2, "B2GP-PLYP-D3(BJ)": 9.4, "CCSD(T)": 9.53}, "Hartree–Fock_orbitals_[binding_eV,kinetic_eV,electrons]": [[9.6, 21.2, 2, "moved to the ionisation energy"], [11.0, 38.3, 2], [14.5, 32.9, 2], [16.3, 29.6, 2], [16.7, 49.4, 2], [17.0, 60.4, 2], [17.5, 76.4, 2], [18.6, 57.9, 2], [20.3, 56.3, 2], [25.0, 37.5, 2], [32.3, 47.8, 2], [42.6, 102.6, 2], [306.4, 435.9, 2], [423.4, 601.8, 2], [714.8, 1013.4, 2]], "BEB_cross_section_Å²": {"10 eV": 0.0844, "12 eV": 0.556, "15 eV": 1.37, "20 eV": 2.99, "30 eV": 5.73, "50 eV": 8.09, "70 eV": 8.7, "100 eV": 8.59, "200 eV": 6.98, "500 eV": 4.19, "1000 eV": 2.56}, "its_peak": {"eV": 78, "Å²": 8.74}, "BEB_rate_coefficient_for_Maxwellian_electrons_m³_per_s": {"kT = 2 eV": {"value": 2.6e-16, "with_the_methods'_highest_and_lowest_ionisation_energies": [2.6e-16, 3.1e-16]}, "kT = 3 eV": {"value": 1.9e-15, "with_the_methods'_highest_and_lowest_ionisation_energies": [1.9e-15, 2.1e-15]}, "kT = 5 eV": {"value": 1.2e-14, "with_the_methods'_highest_and_lowest_ionisation_energies": [1.2e-14, 1.2e-14]}, "kT = 10 eV": {"value": 5.9e-14, "with_the_methods'_highest_and_lowest_ionisation_energies": [5.9e-14, 6.1e-14]}}, "on_G₀W₀'s_levels": {"G₀W₀_levels_[binding_eV,kinetic_eV,electrons,make-up]": [[9.6, 25.8, 2, "45% Si 3s, 32% Si 3p"], [10.3, 39.8, 2, "70% N 2p"], [13.8, 35.7, 2, "37% C 2p, 34% H 1s"], [14.9, 78.0, 2, "85% F 2p"], [15.2, 68.5, 2, "74% F 2p"], [15.5, 37.0, 2, "40% C 2p, 21% H 1s"], [15.7, 46.0, 2, "38% N 2p, 24% C 2p"], [16.8, 52.1, 2, "40% F 2p"], [18.4, 45.5, 2, "34% N 2p, 32% F 2p"], [22.4, 38.6, 2, "33% C 2s, 32% H 1s"], [27.8, 48.6, 2, "52% N 2s"], [36.5, 102.7, 2, "87% F 2s"], [280.4, 435.5, 2, "99% C 1s", "DFT's"], [392.2, 601.3, 2, "100% N 1s", "DFT's"], [673.1, 1012.9, 2, "100% F 1s", "DFT's"]], "BEB_cross_section_Å²": {"10 eV": 0.0616, "12 eV": 0.583, "15 eV": 1.42, "20 eV": 3.4, "30 eV": 6.41, "50 eV": 8.98, "70 eV": 9.61, "100 eV": 9.46, "200 eV": 7.67, "500 eV": 4.59, "1000 eV": 2.8}, "its_peak": {"eV": 78, "Å²": 9.64}, "BEB_rate_coefficient_for_Maxwellian_electrons_m³_per_s": {"kT = 2 eV": 2.7e-16, "kT = 3 eV": 2.1e-15, "kT = 5 eV": 1.3e-14, "kT = 10 eV": 6.5e-14}, "agreement": "Its first level, at 9.62 eV, is 1% above ωB97M-V's vertical ionisation energy. Its peak is 10% above that on Hartree–Fock's levels, and its rate at kT = 3 eV is 8% above theirs."}, "in_ωB97M-V": {"dipole_moment_D": 2.48, "mean_polarisability_Å³": 7.8}, "atoms_in_ωB97X-D3(BJ)_Å": "Si 0.000 0.000 0.000; F 0.546 1.323 -0.779; C 2.245 0.808 1.605; N 1.119 -0.061 1.280; H 2.119 1.269 2.589; H 3.188 0.253 1.598; H 2.308 1.601 0.860; H 0.996 -0.822 1.935", "run_times": ["ωB97X-D3(BJ) relaxations of a neutral species, with its vibrations, and its single points in four functionals and with spin–orbit coupling, and its ions at that structure, its Hartree–Fock orbitals and its dipole in small fields, in PySCF (8 atoms): 227 s on 4 vCPUs (AMD EPYC).", "ωB97X-D3(BJ) single points of a neutral and its cation, with the neutral's Hartree–Fock orbitals and G0W0 levels, in PySCF (8 atoms): 40 s on 4 vCPUs (AMD EPYC)."]}